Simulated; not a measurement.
{"formula": "RbBS3", "space_group": "P2_1/c", "property": "point defect", "of": {"defect": "interstitial H"}, "method": {"name": "r²SCAN supercell at one k-point, searched from several starting structures in PBEsol, corrected for its size, and set against HSE06's band edges", "program": "VASP 6.6.1, with our DFT code for the band edges and the permittivity, and pydefect 0.10.1 for the correction", "known_error": "This sort of defect wasn't checked systematically, but donors' levels deeper than 0.1 eV were 0.4 eV from measured ones on average, and anion vacancies' 0.6 eV, and localised holes were up to 0.8 eV too deep; formation energies were 0.5 eV off for Schottky and Frenkel pairs, nearly all in halides, and a like calculation of neutral oxygen vacancies was 0.8 eV off."}, "notes": ["Charges from +1 to −1 were calculated, in a supercell of 60 atoms whose images lie 10.3 Å apart. There, at one mean-value k-point, away from Γ, VASP relaxed eleven defect structures with PBEsol, and then, with r²SCAN, the best at each charge that the defect held. A relaxation stops, often at its first step in the second functional, once it is predicted to gain under 4 meV more in the first or 8 meV in the second, and that gain is counted. One that runs out of steps may have up to 50 meV left. The size correction (after Kumagai and Oba) uses a static permittivity of 5.9 to 9.0 by axis.", "Only its likeliest places were calculated, so a lower one may have been missed. Only the nearest neighbours are listed, so longer bonds may be left out. HSE06 often makes so wide a gap too narrow, by a few tenths of an eV or, in the widest, by over 2 eV, so levels may lie further from one edge or both than is given, and one just inside the true gap may be missed. The edges' error also passes into the formation energies of charged states, and of those with a shallow or localised carrier.", "The remaining notes are on the crystal's structure and ground state.", "The gap in r²SCAN is typically 20 to 30% too narrow, by our tests."], "caution": "Some of these results are doubtful; see the notes after them.", "values": {"host_band_gap_eV": 3.47, "stable_charges": [1, 0, -1], "transition_levels": [{"charges": "+1/0", "above_valence_band_eV": null, "below_conduction_band_eV": null}, {"charges": "0/-1", "above_valence_band_eV": 1.58, "below_conduction_band_eV": 1.89, "kind": "hole localised at the defect"}], "formation_energy_with_fermi_level_at_valence_band_top_eV": {"+1": 0.49, "0": 1.31, "-1": 2.89}, "formation_energy_with_fermi_level_in_mid_gap_eV": 1.16, "growth_for_these_energies": {"favours_the_defect": "most", "chemical_potentials_from_elements_at_0_K_eV": {"H": -0.71}, "in_equilibrium_with": ["H₂ gas at 1000 K and 1 bar"]}, "unpaired_electrons": {"+1": 0, "0": 1, "-1": 0}, "capture_of_a_carrier": {"charge_before": 0, "captures": "electron", "zero_phonon_line_eV": 1.89, "relaxation_energy_eV": 0.75, "mean_phonon_energy_meV": 47, "huang_rhys_factor": 16.1, "classical_barrier_to_nonradiative_capture_eV": 0.43, "emission_peak_if_radiative_eV": 1.14, "emission_width_at_300_K_eV": 0.52}}, "structure": {"cell": {"a": 7.128, "b": 11.925, "c": 5.83, "beta": 105.04}, "sites": [["Rb", "4e", 0.2412, 0.0802, 0.2976], ["B", "4e", 0.2084, 0.7317, 0.1839], ["S", "4e", 0.0557, 0.6962, 0.8731], ["S", "4e", 0.31, 0.5972, 0.348], ["S", "4e", 0.4337, 0.6772, 0.6689]], "relaxed_in": "r²SCAN", "starting_structure": "a measured one from the Crystallography Open Database"}, "ground_state": {"method": "r²SCAN", "program": "our DFT code", "energy_above_hull_meV_per_atom": 0, "magnetic_order": "none"}, "notes_on_the_results": {"notes": ["Aligned by the mean electrostatic potential, HSE06's valence-band top lies 0.46 eV below r²SCAN's, and its conduction-band bottom 0.32 eV above r²SCAN's, whose gap is 2.69 eV with the supercell's settings. Unless it is said below, a deep level stays put while those edges move, so its depth changes by that edge's shift.", "The level (+1/0) isn't settled, since if the localised hole comes out too deep, it comes out too near the valence band. The crossing (+1/−1) doesn't depend on that, and lies 1.20 eV above the valence-band top. At the level (0/−1) the hole is localised on a pair of S that were 3.14 Å apart. Its energy is taken from the orbital that it empties, in the distorted cell with that orbital filled, since r²SCAN would spread it out, and moves with the valence-band top from r²SCAN to HSE06.", "At a charge of +1, it has 1 S at 1.36 Å. At a charge of −1, it has 1 S at 1.36 Å. At a charge of 0 the defect has the localised hole. It is shared by two S, which close from 3.14 to 2.82 Å and hold 57% and 23% of its orbital.", "At a charge of 0 the defect can capture an electron from the conduction-band bottom, which frees 1.89 eV. The atoms then move, by 3.9 amu^½ Å in mass-weighted distance, and give 0.75 eV to phonons, so the emission peaks at 1.14 eV. Of that relaxation, 0.23 eV is the correction for the cell's size, mostly for the ions' polarisation beyond it. The motion and its forces are only those within the cell. By the forces that set off that motion, the phonons' mean energy is 47 meV, and so the Huang–Rhys factor is 16. That makes the band 0.44 eV wide at half its height in the cold, and 0.52 eV at 300 K. The two states' parabolas cross 0.43 eV up, which is the classical barrier to capture without light. Any error in HSE06's gap passes into these energies. Stiff modes rule the phonons' mean energy, so the Huang–Rhys factor is a lower bound. The electron is taken from its band's edge, though by this method it first traps itself in this crystal, by 1.38 eV, which would lower the zero-phonon line by as much. In our tests in GaN, this method's emission peaks were 0.15 to 0.9 eV too low.", "H is bonded at −1 as it is at +1, so it isn't a hydride there, and the two electrons are on the host. By this method a hole also traps itself in the perfect crystal, by 0.26 eV, so no more than the rest of its depth binds it to the defect.", "These numbers aren't settled, and are only for information. Counted from the valence-band top, the runs put the level (+1/0) at 0.82 eV.", "H₂ is taken as no richer than at 1000 K and 1 bar, and all else is at 0 K. Steam and hydrogen's other gaseous compounds are counted only as solids at 0 K, so in a crystal that hydrogen reduces easily the true formation energy is higher. With the Fermi level less than 0.58 eV below the conduction-band bottom its energy is below zero, so it would form until it had pushed the Fermi level back."]}, "run_times": {"this_property": ["Our DFT code, r²SCAN single point (20 atoms, 24 k-points): 10 s on 4 vCPUs (Intel Xeon).", "Our DFT code, HSE06 single point with band energies (20 atoms, 24 k-points, bands at 4 k-points): 93 s on 32 vCPUs (AMD EPYC).", "Our DFT code, r²SCAN single point with band energies (20 atoms, 40 k-points, bands at 4 k-points): 23 s on 4 vCPUs (AMD EPYC).", "Our DFT code, r²SCAN DFPT Γ-point phonons, permittivity and Born charges with their ground state (20 atoms, 40 k-points, further k-points of its own for the field's response): 43 s on 16 vCPUs (AMD EPYC).", "pydefect, finite-size charge corrections, 26 runs: 2 to 3 s each on 4 vCPUs, summing to 59 s.", "Its runs, timed or not, include those on the perfect crystal, and any on an element, but not those behind its hull of competing phases."]}}